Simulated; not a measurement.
{"material": "amorphous Ge₂₅Sb₉Se₆₁Te₅", "family": "selector and phase-change alloys", "design": {"base": "Se", "second": "Ge", "second_percent": 25, "third": "Sb", "third_percent": 9, "fourth": "Te", "fourth_percent": 5}, "nominal_atomic_percent": {"Ge": 25.0, "Sb": 9.0, "Se": 61.0, "Te": 5.0}, "method": "One cell of this glass, which learned potentials quenched from the melt and DFT then relaxed. One cell's values scatter about the glass's. The melts were cooled under a load, which was chosen to bring six trial glasses near their measured densities. So fast a quench leaves more disorder than a real glass has, and the composition may really crystallise or unmix. VASP then calculated the cells in r²SCAN+rVV10 at one k-point, without spin. A cell counts as relaxed if no force is over 0.15 eV/Å. A learned potential proposes how the ions follow a strain or a field, and directions in which it slides are pinned. That can leave one cell's modulus a fifth too high. The moduli are Voigt's averages, an upper bound. Neighbours are counted within 0.4 Å of the sum of their covalent radii but not across four-membered rings, and their means are over the atoms. The mean bond length averages each kind of bond's median. The formation energy is from the elements' crystals and molecules, whose runs had their own cutoff and k-meshes, with no correction. The electrons' responses are plain r²SCAN's. The spectrum is of independent electrons on a finer mesh, with the empty bands raised by HSE06's shift. Tauc's line is fitted where α is 100,000 to 400,000 per cm. The index is at 1550 nm, from that spectrum alone. The index leaves out the defects' absorption, below the Tauc gap or under 0.25 eV in r²SCAN. A nearly gapless cell's index can be a fifth from the others'.", "check_against_measurements": {"summary": "Against measurements on chalcogenide films and glasses, this method's mean error, and its root-mean-square error in a change, were: density 3% low and 4% (32 cases, and 1 with no value); Young's modulus 14% low and 20% (32 cases); index 7% high and 11% (18 cases); dielectric constant κ 4% high and 24% (8 cases, and 2 with no value); Tauc gap 22% low and 29% (27 cases). Over amorphous materials of all sorts, they were 1% high and 2% for 50 bond lengths, and 1% high and 13% for 53 coordination numbers. Between like materials the Tauc gap did no better than predicting no change. There were too few cases to judge dielectric constant κ. No formation energy or thermal conductivity was compared.", "properties": {"density": {"bar": "met", "least_change_taken_as_resolved": "10%"}, "Young's modulus": {"bar": "missed, with an error in a change of 20%, against a bar of 13% and 44% for predicting no change", "least_change_taken_as_resolved": "22%"}, "refractive index": {"bar": "missed, with an error in a change of 11%, against a bar of 3.5% and 22% for predicting no change", "least_change_taken_as_resolved": "13%"}, "mean bond length": {"bar": "missed, with an error in a change of 2.7% among films, against a bar of 2% and 22% for predicting no change", "least_change_taken_as_resolved": "4%"}, "mean coordination number": {"bar": "missed, with an error in a change of 13% (15% among films), against a bar of 10% and 69% for predicting no change", "least_change_taken_as_resolved": "17%"}}, "failed": {"Tauc gap, between like materials": "an error in a change of 29%, against a bar of 9% and 24% for predicting no change"}}, "atoms_in_the_cell": {"Ge": 25, "Sb": 10, "Se": 62, "Te": 5}, "density_g_per_cm3": 4.614, "youngs_modulus_gpa": 20.853, "mean_coordination": 2.647, "mean_bond_length_angstrom": 2.463, "formation_energy_ev_per_atom": -0.195, "bulk_modulus_gpa": 14.91, "shear_modulus_gpa": 8.23, "failures": [], "structure_from_the_learned_potential": {"cubic_cell_side_angstrom": 14.521, "positions_angstrom": {"Ge": [[14.322, 12.777, 0.77], [12.999, 4.885, 2.731], [9.396, 14.481, 6.364], [12.855, 0.122, 7.344], [7.194, 2.624, 5.048], [3.022, 12.671, 8.04], [1.206, 1.108, 9.019], [5.625, 10.318, 4.906], [1.935, 8.255, 12.149], [0.328, 5.85, 5.732], [5.111, 7.788, 14.228], [11.639, 8.721, 10.078], [3.287, 13.249, 4.957], [9.598, 5.677, 9.544], [10.983, 14.168, 1.033], [11.925, 5.801, 12.047], [11.136, 11.552, 7.828], [4.852, 4.163, 0.273], [0.694, 8.114, 9.404], [5.25, 11.739, 11.153], [2.965, 10.49, 0.014], [8.558, 11.044, 5.52], [7.275, 1.525, 1.652], [6.938, 5.137, 7.55], [11.72, 10.562, 1.135]], "Sb": [[2.988, 4.079, 7.291], [3.977, 6.219, 9.073], [12.522, 8.102, 3.737], [8.267, 9.325, 0.526], [2.43, 2.96, 12.824], [6.118, 1.131, 12.57], [2.996, 14.393, 1.153], [8.065, 4.266, 11.275], [2.234, 8.011, 3.608], [11.625, 3.413, 0.156]], "Se": [[1.844, 11.765, 1.77], [11.28, 1.409, 6.13], [9.272, 5.079, 7.261], [9.232, 13.066, 4.46], [4.095, 6.225, 1.188], [7.345, 7.199, 13.783], [3.411, 12.048, 12.799], [0.184, 8.314, 5.456], [2.273, 5.506, 4.394], [3.082, 2.484, 9.407], [11.606, 11.087, 10.117], [2.013, 11.621, 6.144], [4.304, 8.213, 12.012], [1.427, 8.676, 14.401], [6.632, 11.176, 6.902], [0.54, 4.929, 7.867], [4.354, 8.296, 5.115], [12.45, 8.119, 12.191], [0.932, 9.972, 10.867], [6.972, 10.091, 11.183], [0.402, 1.132, 6.782], [10.772, 8.418, 0.884], [4.194, 14.364, 6.86], [11.861, 5.025, 9.815], [6.526, 14.269, 0.265], [1.559, 13.397, 9.728], [7.143, 3.71, 0.665], [10.828, 5.192, 1.925], [13.53, 4.697, 13.352], [0.83, 0.044, 14.151], [9.401, 8.05, 9.76], [12.966, 12.396, 6.613], [12.816, 4.871, 5.106], [3.557, 0.682, 12.43], [6.445, 13.808, 10.764], [13.208, 11.222, 13.912], [2.499, 8.134, 7.894], [4.56, 4.393, 12.448], [13.125, 8.111, 8.275], [13.724, 2.875, 1.847], [11.824, 0.191, 13.352], [4.888, 12.16, 3.552], [2.971, 2.812, 0.981], [12.949, 13.769, 2.415], [5.786, 4.468, 5.594], [12.411, 0.053, 9.704], [9.853, 12.007, 1.13], [7.659, 9.593, 3.874], [12.942, 10.581, 3.184], [9.904, 5.306, 13.129], [7.508, 1.255, 6.971], [2.024, 0.267, 3.615], [6.121, 7.295, 8.038], [10.312, 9.768, 6.51], [5.856, 1.359, 3.519], [4.957, 9.745, 1.085], [9.006, 3.696, 4.106], [14.071, 6.911, 2.013], [9.441, 13.142, 8.324], [1.043, 6.354, 11.028], [6.158, 3.759, 9.272], [4.243, 10.938, 9.133]], "Te": [[9.496, 0.071, 12.172], [8.619, 11.088, 12.866], [13.863, 1.958, 10.565], [9.645, 2.069, 10.349], [9.788, 1.583, 2.503]]}}, "structure_relaxed_by_dft": {"cubic_cell_side_angstrom": 14.555, "positions_angstrom": {"Ge": [[14.363, 12.756, 0.801], [13.092, 4.735, 2.625], [9.382, 0.003, 6.387], [12.852, 0.157, 7.416], [7.175, 2.67, 5.063], [3.046, 12.725, 8.141], [1.187, 1.156, 9.072], [5.612, 10.352, 4.876], [1.918, 8.274, 12.202], [0.328, 5.804, 5.688], [5.162, 7.805, 14.295], [11.656, 8.802, 10.069], [3.318, 13.284, 5.03], [9.617, 5.753, 9.516], [11.028, 14.182, 1.064], [11.961, 5.882, 11.999], [11.09, 11.635, 7.871], [4.893, 4.185, 0.29], [0.689, 8.172, 9.404], [5.289, 11.757, 11.267], [2.999, 10.48, 0.049], [8.556, 11.11, 5.53], [7.288, 1.526, 1.682], [6.921, 5.209, 7.552], [11.793, 10.528, 1.095]], "Sb": [[2.961, 4.103, 7.307], [3.952, 6.254, 9.076], [12.471, 7.945, 3.557], [8.347, 9.245, 0.504], [2.401, 2.861, 12.994], [6.181, 1.125, 12.675], [3.025, 14.222, 1.283], [8.068, 4.355, 11.256], [2.137, 8.027, 3.598], [11.621, 3.419, 14.542]], "Se": [[1.842, 11.72, 1.838], [11.265, 1.469, 6.234], [9.258, 5.194, 7.231], [9.223, 13.148, 4.47], [4.286, 6.246, 1.316], [7.375, 7.206, 13.717], [3.445, 12.117, 12.941], [0.044, 8.23, 5.377], [2.334, 5.545, 4.414], [3.052, 2.563, 9.452], [11.502, 11.157, 10.172], [2.109, 11.615, 6.229], [4.294, 8.196, 12.097], [1.43, 8.683, 14.475], [6.603, 11.208, 6.886], [0.509, 4.975, 7.87], [4.288, 8.378, 5.096], [12.485, 8.203, 12.177], [0.982, 10.013, 10.898], [7.013, 10.12, 11.224], [0.364, 1.17, 6.836], [10.906, 8.355, 0.772], [4.198, 14.423, 6.932], [11.895, 5.138, 9.75], [6.548, 14.276, 0.325], [1.569, 13.479, 9.8], [7.202, 3.642, 0.547], [10.914, 5.143, 1.87], [13.541, 4.713, 13.29], [0.926, 14.512, 14.254], [9.404, 8.114, 9.81], [12.93, 12.47, 6.65], [12.969, 4.631, 4.997], [3.62, 0.69, 12.37], [6.503, 13.808, 10.893], [13.273, 11.246, 13.912], [2.466, 8.137, 7.857], [4.459, 4.399, 12.523], [13.158, 8.316, 8.251], [13.772, 2.767, 1.614], [11.91, 0.188, 13.415], [4.926, 12.264, 3.583], [3.095, 2.776, 1.043], [12.978, 13.659, 2.465], [5.776, 4.519, 5.584], [12.493, 14.555, 9.782], [9.915, 11.96, 1.121], [7.668, 9.675, 3.846], [12.985, 10.439, 3.156], [9.943, 5.414, 13.093], [7.525, 1.348, 7.001], [2.037, 0.234, 3.685], [6.082, 7.361, 8.016], [10.294, 9.83, 6.547], [5.775, 1.504, 3.499], [5.014, 9.77, 1.114], [8.981, 3.723, 4.068], [14.171, 6.776, 1.946], [9.374, 13.21, 8.344], [1.008, 6.404, 11.038], [6.168, 3.8, 9.263], [4.284, 11.002, 9.231]], "Te": [[9.551, 0.131, 12.254], [8.64, 11.106, 12.949], [13.863, 1.966, 10.632], [9.691, 2.137, 10.434], [9.774, 1.586, 2.606]]}}, "run_times": ["melt and quench on a learned NEP in LAMMPS, and an anneal on PET-MAD-S 1.6, 6 runs (98 to 102 atoms): 787 to 968 s each on 4 vCPUs (AMD EPYC, Intel Xeon).", "r²SCAN+rVV10 relaxation in VASP, 6 runs (98 to 102 atoms): 492 to 1,475 s each on 16 vCPUs (AMD EPYC, Intel Xeon).", "r²SCAN response to a field in VASP, 4 runs (98 to 102 atoms): 1,238 to 4,480 s each on 16 vCPUs (AMD EPYC, Intel Xeon).", "r²SCAN+rVV10 force constants in VASP, 4 runs (98 to 102 atoms): 678 to 826 s each on 16 vCPUs (AMD EPYC).", "r²SCAN+rVV10 elastic constants in VASP, 6 runs (98 to 102 atoms): 707 to 1,799 s each on 16 vCPUs (AMD EPYC, Intel Xeon).", "HSE06 levels in VASP, 4 runs (98 to 102 atoms): 159 to 400 s each on 16 vCPUs (AMD EPYC, Intel Xeon).", "r²SCAN optical spectrum in VASP, 4 runs (98 to 102 atoms): 576 to 636 s each on 16 vCPUs (AMD EPYC)."]}